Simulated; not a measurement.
{"formula": "SrAlSiH", "space_group": "P3m1", "property": "shifts of the vibrations at Γ with pressure", "method": {"name": "harmonic modes at Γ, from force constants by perturbation theory in r²SCAN, in cells with 2% less and more volume, with the shape and atoms relaxed", "program": "The DFT code, with our own scripts for the modes and their slopes", "known_error": "In our tests on 14 insulators without moments, half of 62 measured slopes, all under 10 cm⁻¹ per GPa, were met within 0.4, and nine in ten within 1.1."}, "notes": ["A Grüneisen parameter is −d ln ν/d ln V, and a slope is that times the frequency over the bulk modulus, both at zero pressure and 0 K.", "In our tests, two codes' Grüneisen parameters differed by up to 0.15 for lines above 170 cm⁻¹, and mostly by up to 0.4 for those from 90 to 150, and none under 90 was compared. For a line near 90 cm⁻¹ that pressure softens fast, they were −5.9 and −4.4.", "Polar modes are taken at their transverse frequencies."], "values": {"highest_mode_slope_cm-1_per_GPa": 9.5, "highest_mode_gruneisen_parameter": 0.38, "least_gruneisen_parameter_of_modes_from_50_cm-1": 0.01, "modes": [{"frequency_cm-1": 152, "symmetry": "E", "allowed_in": "Raman and infrared", "gruneisen_parameter": 1.9, "slope_cm-1_per_GPa": 5.7, "kinetic_energy_and_motion": "Sr 39%, Si 32%, Al 29%"}, {"frequency_cm-1": 162, "symmetry": "A1", "allowed_in": "Raman and infrared", "gruneisen_parameter": 2.3, "slope_cm-1_per_GPa": 7.3, "kinetic_energy_and_motion": "Si 54%, Sr 36%"}, {"frequency_cm-1": 257, "symmetry": "A1", "allowed_in": "Raman and infrared", "gruneisen_parameter": 0.01, "slope_cm-1_per_GPa": 0.0, "kinetic_energy_and_motion": "Al 69%, Si 26%; shifts AlH groups"}, {"frequency_cm-1": 419, "symmetry": "E", "allowed_in": "Raman and infrared", "gruneisen_parameter": 0.98, "slope_cm-1_per_GPa": 8.0, "kinetic_energy_and_motion": "Al 52%, Si 48%; stretches Al–Si"}, {"frequency_cm-1": 844, "symmetry": "E", "allowed_in": "Raman and infrared", "gruneisen_parameter": 0.99, "slope_cm-1_per_GPa": 16.0, "kinetic_energy_and_motion": "H 99%; turns AlH groups"}, {"frequency_cm-1": 1286, "symmetry": "A1", "allowed_in": "Raman and infrared", "gruneisen_parameter": 0.38, "slope_cm-1_per_GPa": 9.5, "kinetic_energy_and_motion": "H 98%; stretches Al–H"}], "bulk_modulus_GPa": 52, "percent_change_of_axes_for_1_percent_of_volume": {"a": 0.21, "c": 0.59}}, "structure": {"cell": {"a": 4.217, "c": 4.973}, "sites": [["Sr", "1a", 0, 0, 0], ["Al", "1b", "1/3", "2/3", 0.459], ["Si", "1c", "2/3", "1/3", 0.5534], ["H", "1b", "1/3", "2/3", 0.1099]], "relaxed_in": "r²SCAN", "starting_structure": "a calculated one from the Materials Project"}, "ground_state": {"method": "r²SCAN", "program": "dft", "energy_above_hull_meV_per_atom": 0, "magnetic_order": "none"}, "notes_on_the_results": {"notes": ["A separate calculation of its harmonic spectrum, by frozen waves, found no imaginary mode at its own wavevectors.", "The remaining notes are on the crystal's structure and ground state.", "At its size, the gap in r²SCAN is typically 20 to 40% too narrow, by our tests, and can be under half the real one."]}, "run_times": {"this_property": ["r²SCAN relaxation in a fixed cell, 5 runs (4 atoms, 486 k-points): from 8 s (1 step) to 15 s (4 steps) on 4 vCPUs (AMD EPYC), summing to 55 s.", "r²SCAN DFPT Γ-point phonons with their ground state, 3 runs (4 atoms, 448 k-points): 7 to 15 s each on 16 vCPUs (Intel Xeon), summing to 31 s.", "Together these used 12 vCPU-minutes."]}}